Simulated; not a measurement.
{"series": "On LiF(100), ZnL₂ hands one L to one Li atom, and leaves with one of the surface's halogen atoms", "what_changes": "the ligand L", "about": "These values are gathered from the members' own records, and the series may have further members that aren't given here. A pair of members is compared in the methods that have both. The methods disagree on it if two put it in opposite orders, each by more than any stated margin, and it's otherwise too close to tell if one is within that margin. Signs are counted likewise. A percentage is null where the mean size is within the margin. Agreement between methods doesn't show that they're right.", "quantities": [{"quantity": "the largest rise on the whole way from the reactants to the products, any desorption included, in eV", "methods_and_checks": ["A model of a step in thermal atomic layer etching. Materials and reagents are varied systematically, so this pair needn't be a known or workable etch. A star marks what is bound to the surface. Each gas is the one written molecule, though some would condense or form dimers, as those of Al and Ga do strongly. Plane-wave PAW DFT on slabs in the DFT code, with no zero-point terms. A learned potential proposed the structures, r²SCAN+rVV10 converged them, and any other method is a single point on those. This sort missed our check against the temperatures at which chlorosilanes begin to exchange Cl for F on fluoride powders, which tests only an order. Over 14 cases, the path's highest point over the free reagent in r²SCAN+rVV10 put 16 of 22 like pairs (73%) in the measured order, where the mark was 75% and chance gives 50%. No other reagent or sort of surface was tested. Si(CH₃)₄, which doesn't react, lay above SiCl₄ on 5 of the 5 fluorides that have both values, where the mark was 5 of 6. No single step's measured barrier was found. RPBE has no dispersion term, so can put a state that dispersion binds, as it does a large adsorbed molecule, far too high. The methods' agreement is therefore also counted without it. A search with twice the effort and another seed led DFT to a highest saddle or a product over 0.1 eV lower in 8 of 28 repeated cases (by up to 1.19 eV), and to another sort of outcome in 3. On bare oxides alone, it found a lower one in 4 of 7. "], "members": [{"member": "C₂H₅", "note": "F* + Zn(C₂H₅)₂ → C₂H₅* + ZnF(C₂H₅). Zn goes to a bridging F of the same Li atom. The path was followed only to where the leaving halogen is still bonded to the surface, so a saddle may follow, and the rise may be larger. No saddle was found on its path. Its own record lists a doubt.", "r²SCAN+rVV10": 3.05, "HSE06-D3(BJ)": 3.13, "rev-vdW-DF2": 2.85, "RPBE": 2.66, "ωB97M-V": 2.99}, {"member": "acac", "note": "F* + Zn(acac)₂ → acac* + ZnF(acac). acac is acetylacetonate. Zn goes to a bridging F that isn't bonded to that Li atom. Once the gas had left, the ligand moved to another atom. The path was followed only to where the leaving halogen is still bonded to the surface, so a saddle may follow, and the rise may be larger. No saddle was found on its path. Its own record lists a doubt. Its path starts with one bond already parted, for which no saddle was located.", "r²SCAN+rVV10": 2.85, "HSE06-D3(BJ)": 2.92, "rev-vdW-DF2": 2.31, "RPBE": 1.62, "ωB97M-V": 2.72}], "agreement": {"margin": 0.03, "all methods but RPBE": {"on_each_member's_sign": {"agree": 2, "disagree": 0}, "on_each_pair's_order": {"agree": 1, "disagree": 0}}, "all methods": {"on_each_member's_sign": {"agree": 2, "disagree": 0}, "on_each_pair's_order": {"agree": 1, "disagree": 0}}, "HSE06-D3(BJ) against r²SCAN+rVV10": {"on_each_member's_sign": {"agree": 2, "disagree": 0}, "on_each_pair's_order": {"agree": 1, "disagree": 0}, "mean_difference": 0.075, "mean_absolute_difference_as_percent_of_the_mean_size": 2.5, "mean_absolute_difference_in_changes_between_members_as_percent_of_their_mean_size": 5.0}, "rev-vdW-DF2 against r²SCAN+rVV10": {"on_each_member's_sign": {"agree": 2, "disagree": 0}, "on_each_pair's_order": {"agree": 1, "disagree": 0}, "mean_difference": -0.37, "mean_absolute_difference_as_percent_of_the_mean_size": 12.5, "mean_absolute_difference_in_changes_between_members_as_percent_of_their_mean_size": 170.0}, "ωB97M-V against r²SCAN+rVV10": {"on_each_member's_sign": {"agree": 2, "disagree": 0}, "on_each_pair's_order": {"agree": 1, "disagree": 0}, "mean_difference": -0.095, "mean_absolute_difference_as_percent_of_the_mean_size": 3.2, "mean_absolute_difference_in_changes_between_members_as_percent_of_their_mean_size": 35.0}, "RPBE against r²SCAN+rVV10": {"on_each_member's_sign": {"agree": 2, "disagree": 0}, "on_each_pair's_order": {"agree": 1, "disagree": 0}, "mean_difference": -0.81, "mean_absolute_difference_as_percent_of_the_mean_size": 27.5, "mean_absolute_difference_in_changes_between_members_as_percent_of_their_mean_size": 420.0}}}, {"quantity": "the adsorption energy, in eV", "methods_and_checks": ["A model of a step in thermal atomic layer etching. Materials and reagents are varied systematically, so this pair needn't be a known or workable etch. A star marks what is bound to the surface. Each gas is the one written molecule, though some would condense or form dimers, as those of Al and Ga do strongly. Plane-wave PAW DFT on slabs in the DFT code, with no zero-point terms. A learned potential proposed the structures, r²SCAN+rVV10 converged them, and any other method is a single point on those. This sort missed our check against the temperatures at which chlorosilanes begin to exchange Cl for F on fluoride powders, which tests only an order. Over 14 cases, the path's highest point over the free reagent in r²SCAN+rVV10 put 16 of 22 like pairs (73%) in the measured order, where the mark was 75% and chance gives 50%. No other reagent or sort of surface was tested. Si(CH₃)₄, which doesn't react, lay above SiCl₄ on 5 of the 5 fluorides that have both values, where the mark was 5 of 6. No single step's measured barrier was found. RPBE has no dispersion term, so can put a state that dispersion binds, as it does a large adsorbed molecule, far too high. The methods' agreement is therefore also counted without it. A search with twice the effort and another seed led DFT to a highest saddle or a product over 0.1 eV lower in 8 of 28 repeated cases (by up to 1.19 eV), and to another sort of outcome in 3. On bare oxides alone, it found a lower one in 4 of 7. "], "members": [{"member": "C₂H₅", "note": "F* + Zn(C₂H₅)₂ → C₂H₅* + ZnF(C₂H₅). Its own record lists a doubt.", "r²SCAN+rVV10": -0.51, "HSE06-D3(BJ)": -0.72, "rev-vdW-DF2": -0.33, "RPBE": 0.41, "ωB97M-V": -0.47}, {"member": "acac", "note": "F* + Zn(acac)₂ → acac* + ZnF(acac). acac is acetylacetonate. The gas is bound as an adduct, by its Zn to the surface's F. Once the gas had left, the ligand moved to another atom. Its own record lists a doubt. Its path starts with one bond already parted, for which no saddle was located.", "r²SCAN+rVV10": -1.26, "HSE06-D3(BJ)": -1.57, "rev-vdW-DF2": -0.86, "RPBE": 0.88, "ωB97M-V": -1.2}], "agreement": {"margin": 0.03, "all methods but RPBE": {"on_each_member's_sign": {"agree": 2, "disagree": 0}, "on_each_pair's_order": {"agree": 1, "disagree": 0}}, "all methods": {"on_each_member's_sign": {"agree": 0, "disagree": 2}, "on_each_pair's_order": {"agree": 0, "disagree": 1}}, "HSE06-D3(BJ) against r²SCAN+rVV10": {"on_each_member's_sign": {"agree": 2, "disagree": 0}, "on_each_pair's_order": {"agree": 1, "disagree": 0}, "mean_difference": -0.26, "mean_absolute_difference_as_percent_of_the_mean_size": 29.4, "mean_absolute_difference_in_changes_between_members_as_percent_of_their_mean_size": 13.3}, "rev-vdW-DF2 against r²SCAN+rVV10": {"on_each_member's_sign": {"agree": 2, "disagree": 0}, "on_each_pair's_order": {"agree": 1, "disagree": 0}, "mean_difference": 0.29, "mean_absolute_difference_as_percent_of_the_mean_size": 32.8, "mean_absolute_difference_in_changes_between_members_as_percent_of_their_mean_size": 29.3}, "ωB97M-V against r²SCAN+rVV10": {"on_each_member's_sign": {"agree": 2, "disagree": 0}, "on_each_pair's_order": {"agree": 1, "disagree": 0}, "mean_difference": 0.05, "mean_absolute_difference_as_percent_of_the_mean_size": 5.6, "mean_absolute_difference_in_changes_between_members_as_percent_of_their_mean_size": 2.7}, "RPBE against r²SCAN+rVV10": {"on_each_member's_sign": {"agree": 0, "disagree": 2}, "on_each_pair's_order": {"agree": 0, "disagree": 1}, "mean_difference": 1.53, "mean_absolute_difference_as_percent_of_the_mean_size": 172.9, "mean_absolute_difference_in_changes_between_members_as_percent_of_their_mean_size": 162.7}}}, {"quantity": "the reaction energy, in eV", "methods_and_checks": ["A model of a step in thermal atomic layer etching. Materials and reagents are varied systematically, so this pair needn't be a known or workable etch. A star marks what is bound to the surface. Each gas is the one written molecule, though some would condense or form dimers, as those of Al and Ga do strongly. Plane-wave PAW DFT on slabs in the DFT code, with no zero-point terms. A learned potential proposed the structures, r²SCAN+rVV10 converged them, and any other method is a single point on those. This sort missed our check against the temperatures at which chlorosilanes begin to exchange Cl for F on fluoride powders, which tests only an order. Over 14 cases, the path's highest point over the free reagent in r²SCAN+rVV10 put 16 of 22 like pairs (73%) in the measured order, where the mark was 75% and chance gives 50%. No other reagent or sort of surface was tested. Si(CH₃)₄, which doesn't react, lay above SiCl₄ on 5 of the 5 fluorides that have both values, where the mark was 5 of 6. No single step's measured barrier was found. RPBE has no dispersion term, so can put a state that dispersion binds, as it does a large adsorbed molecule, far too high. The methods' agreement is therefore also counted without it. A search with twice the effort and another seed led DFT to a highest saddle or a product over 0.1 eV lower in 8 of 28 repeated cases (by up to 1.19 eV), and to another sort of outcome in 3. On bare oxides alone, it found a lower one in 4 of 7. "], "members": [{"member": "C₂H₅", "note": "F* + Zn(C₂H₅)₂ → C₂H₅* + ZnF(C₂H₅). Its own record lists a doubt.", "r²SCAN+rVV10": 2.53, "HSE06-D3(BJ)": 2.41, "rev-vdW-DF2": 2.52, "RPBE": 2.66, "ωB97M-V": 2.52}, {"member": "acac", "note": "F* + Zn(acac)₂ → acac* + ZnF(acac). acac is acetylacetonate. Once the gas had left, the ligand moved to another atom. Its own record lists a doubt.", "r²SCAN+rVV10": 1.59, "HSE06-D3(BJ)": 1.35, "rev-vdW-DF2": 1.45, "RPBE": 1.62, "ωB97M-V": 1.52}], "agreement": {"margin": 0.03, "all methods but RPBE": {"on_each_member's_sign": {"agree": 2, "disagree": 0}, "on_each_pair's_order": {"agree": 1, "disagree": 0}}, "all methods": {"on_each_member's_sign": {"agree": 2, "disagree": 0}, "on_each_pair's_order": {"agree": 1, "disagree": 0}}, "HSE06-D3(BJ) against r²SCAN+rVV10": {"on_each_member's_sign": {"agree": 2, "disagree": 0}, "on_each_pair's_order": {"agree": 1, "disagree": 0}, "mean_difference": -0.18, "mean_absolute_difference_as_percent_of_the_mean_size": 8.7, "mean_absolute_difference_in_changes_between_members_as_percent_of_their_mean_size": 12.8}, "rev-vdW-DF2 against r²SCAN+rVV10": {"on_each_member's_sign": {"agree": 2, "disagree": 0}, "on_each_pair's_order": {"agree": 1, "disagree": 0}, "mean_difference": -0.075, "mean_absolute_difference_as_percent_of_the_mean_size": 3.6, "mean_absolute_difference_in_changes_between_members_as_percent_of_their_mean_size": 13.8}, "ωB97M-V against r²SCAN+rVV10": {"on_each_member's_sign": {"agree": 2, "disagree": 0}, "on_each_pair's_order": {"agree": 1, "disagree": 0}, "mean_difference": -0.04, "mean_absolute_difference_as_percent_of_the_mean_size": 1.9, "mean_absolute_difference_in_changes_between_members_as_percent_of_their_mean_size": 6.4}, "RPBE against r²SCAN+rVV10": {"on_each_member's_sign": {"agree": 2, "disagree": 0}, "on_each_pair's_order": {"agree": 1, "disagree": 0}, "mean_difference": 0.08, "mean_absolute_difference_as_percent_of_the_mean_size": 3.9, "mean_absolute_difference_in_changes_between_members_as_percent_of_their_mean_size": 10.6}}}]}